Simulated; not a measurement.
{"fragment": "H2O", "formula": "H2O", "face": "θ-CuAl₂(001)", "about": "Part of a network of reactions for the thermal atomic layer deposition of CuAl2 on itself. The slab was cut from the crystal at rev-vdW-DF2's lattice (a = 6.044, c = 4.870 Å), and is 7.1 Å thick, with its lowest 55% of atoms held and Al outermost. In rev-vdW-DF2 it had the lowest surface energy of 29 endings of 9 low-index faces that aren't polar, each in its smallest cell, at chemical potentials midway between those of the film's equilibria with its two neighbouring solids. In rev-vdW-DF2's tests of this slab with Cl, CO and an adatom, a finer k-mesh than the energies' moved an energy of adsorption by up to 0.07 eV (5.8%), a wider cell (where the site was the same) by 0.02 eV (1.8%), and more held layers by 0.10 eV (8.0%), where the percentages are of those energies' mean size. The film is taken to be this form of the crystal, though it may grow in another, or be amorphous.", "method": "Plane-wave PAW DFT. rev-vdW-DF2 made the structures and vibrations, from starts that learned potentials proposed, and r²SCAN+rVV10, optB88-vdW and RPBE are single points on those structures. optB88-vdW is close kin to rev-vdW-DF2, so their agreement shows little, and RPBE has no dispersion, so it binds large fragments too weakly. A star marks what is adsorbed. Each fragment is alone in its cell on a clean face, where a film that grows is crowded and rough. Energies are electronic, with no zero-point energy unless they say so. The slab is Al64Cu24, with its lowest 48 atoms held, in a cell of 1.46 nm² by 22.5 Å, with a dipole correction. Its k-mesh is 3×3 for structures and 3×3 for energies, which are extrapolated from a Gaussian smearing of 0.2 eV. Each energy had a search for lower electronic states. rev-vdW-DF2's also tested for a magnet, and the other methods have spin only where it found one. Free molecules and solids were relaxed in rev-vdW-DF2 too, in cells and meshes of their own, and each method has one cutoff for them and the slab. Atoms count as bonded within 1.22 times the sum of their covalent radii plus 0.1 Å, and hollows of different stacking aren't told apart. Wavenumbers are with the slab held still, so by the reduced mass the stretch of a bond to one of its atoms is too low, by up to about half where that atom is much the lighter.", "search": "The learned potential PET-MAD relaxed 32 starts, which were made by docking it at random sites. It then tried 16 changes to the lowest. Another learned potential relaxed 96 more starts. DFT relaxed 1 of the proposed structures.", "known_errors": ["Against 9 binding energies of H, O and small molecules on Ru, Rh and Ir, derived from measurements, the mean absolute error was 0.33 eV (29% of the mean size) in rev-vdW-DF2, 0.49 (43%) in r²SCAN+rVV10, 0.33 (29%) in optB88-vdW and 0.29 (25%) in RPBE. In rev-vdW-DF2, all of them were too strong. RPBE's error is mostly that of NH₃ and two alkanes, which it binds too weakly or not at all. In rev-vdW-DF2, 7 differences between them of over 0.2 eV (0.61 on average) were 25% off, and 100% had the right sign. So rev-vdW-DF2 missed our pass mark (0.2 eV and 25%, with differences under 50% off and 85% right in sign). Trends between faces are barely tested. No measured case had a halogen, a precursor or a large ligand, or was on Mo or a compound.", "A random 75 early fragments were searched again, about three times as hard and from another seed. In rev-vdW-DF2 that found a state over 0.1 eV lower (3% of a mean formation energy) in 6 of them, by at most 0.8 eV. The larger ones among them had had about 50 to 65 starts on PET-MAD, where later ones have 112."], "adsorption_energy_eV": {"reaction": "H2O(g) → H2O*", "rev-vdW-DF2": -0.6, "r²SCAN+rVV10": -0.69, "optB88-vdW": -0.6, "RPBE": -0.29, "range": "0.40 eV, 73% of their mean size (0.09 eV without RPBE)", "signs": "agree"}, "desorption": {"about": "Whole, by detailed balance with an ideal gas, assuming that every collision sticks with no barrier, on 15 sites a nm². It may react sooner. The adsorbate's atoms vibrate harmonically on a rigid slab, with imaginary modes and those under 50 cm⁻¹ raised to that, which understates the entropy of what is loosely bound.", "°C": [200, 300, 400], "rev-vdW-DF2_zero_point_change_on_adsorbing_eV": 0.07, "free_energy_of_adsorption_at_10_Pa_eV": {"rev-vdW-DF2": [0.52, 0.74, 0.96], "r²SCAN+rVV10": [0.42, 0.64, 0.86], "optB88-vdW": [0.51, 0.74, 0.95], "RPBE": [0.82, 1.04, 1.26]}, "log10_rate_constant_per_s": {"rev-vdW-DF2": [9.8, 10.7, 11.4], "r²SCAN+rVV10": [8.7, 9.9, 10.6], "optB88-vdW": [9.8, 10.7, 11.3], "RPBE": [13.0, 13.4, 13.6], "range": [4.3, 3.5, 3.0], "range_without_RPBE": [1.1, 0.8, 0.8]}}, "in_rev-vdW-DF2": {"bonded": "O to 1 Al", "bonds_to_the_slab_Å": {"O1–Al(s)": [2.03]}, "own_bonds_Å": {"O1–H2": 1.0, "O1–H3": 0.98}, "bader_charge_e": -0.16, "bader_charges_e": {"O1": -1.27, "H2": 0.53, "H3": 0.57}, "work_function_eV": {"clean": 4.06, "with_it": 3.77}, "largest_move_of_a_slab_atom_Å": 0.15, "wavenumbers_cm-1": "97 129 229 254 542 651 1504 3148 3575", "structure_Å": "O1 0.00 0.00 2.08; H2 0.73 0.68 2.02; H3 0.37 -0.78 2.54; Al(s) -0.47 -0.42 0.14"}, "run_times": ["a search for a fragment's poses with the learned potential PET-MAD (91 atoms): 176 s on 16 vCPUs (AMD EPYC).", "relaxations with a learned potential, and not DFT (91 atoms): 14 s on one shared H100.", "rev-vdW-DF2 relaxation of a slab, 2 runs (88 to 91 atoms): 45 to 159 s each on 16 vCPUs (AMD EPYC).", "rev-vdW-DF2 single point on a slab, with a search for lower electronic states, 3 runs (88 to 91 atoms): 23 to 310 s each on 16 vCPUs (AMD EPYC).", "r²SCAN+rVV10 single point on a slab, with a search for lower electronic states, 2 runs (88 to 91 atoms): 96 to 138 s each on 16 vCPUs (AMD EPYC).", "optB88-vdW single point on a slab, with a search for lower electronic states, 2 runs (88 to 91 atoms): 29 to 41 s each on 16 vCPUs (AMD EPYC).", "RPBE single point on a slab, with a search for lower electronic states, 2 runs (88 to 91 atoms): 28 to 44 s each on 16 vCPUs (AMD EPYC).", "rev-vdW-DF2 force constants of an adsorbate by finite differences in the DFT code (91 atoms): 528 s on 16 vCPUs (AMD EPYC)."]}